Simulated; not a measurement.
{"formula": "Sr2Pd2In", "space_group": "C2/c", "property": "surface energy and work function", "of": {"face": "(1 1 0)", "termination": "half a plane of Sr, with Pd at 1.16 Å beneath it as cut"}, "method": {"name": "r²SCAN on a slab", "program": "dft", "known_error": "In our r²SCAN tests, work functions were 0.2 eV too low on average and up to 0.7 (37 faces of 16 crystals), and five elements' mean surface energies within 21% of measurement; compounds' are untested."}, "notes": ["The surface stress is rough: in our test on one face of a metal, it went from 0.8 to 1.9 N/m with the mesh and the thickness.", "The cut leaves half of one plane on each side, and a face that ends in a whole plane can have very different values.", "The cut breaks 16.2 Sr–Pd (3.22 to 3.30 Å), 14.2 Sr–Sr (3.85 to 3.89 Å), 12.1 Sr–In (3.56 to 3.64 Å) and 2.0 Pd–Pd (2.80 Å) bonds per nm², for the two new faces together.", "The slab is bare and stoichiometric. A learned potential (PET-OMat) chose its cut and starting positions, from which r²SCAN relaxed it. A reconstruction may have been missed, and no other thickness was tried."], "caution": "The crystal's structure or ground state is in some doubt; see the notes after the results.", "structure": {"cell": {"a": 10.469, "b": 6.052, "c": 8.35, "beta": 103.7}, "sites": [["Sr", "8f", 0.1484, 0.1409, 0.1474], ["Pd", "8f", 0.1338, 0.3634, 0.503], ["In", "4e", 0, 0.6332, 0.25]], "relaxed_in": "r²SCAN", "starting_structure": "a measured one from the Crystallography Open Database", "slab": {"atoms": 30, "thickness_A": 15.6, "surface_cell": {"a": 6.05, "b": 8.35, "gamma": 101.8}}}, "values": {"surface_energy_J_per_m2": 0.74, "work_function_eV": 2.26, "tensile_surface_stress_averaged_over_directions_N_per_m": 0.9, "outer_atoms_move_out_from_slab_middle_A": {"Sr": -0.18}}, "ground_state": {"method": "r²SCAN", "program": "dft", "energy_above_hull_meV_per_atom": 0, "magnetic_order": "none"}, "notes_on_the_results": {"notes": ["The remaining notes are on the crystal's structure and ground state.", "Learned potentials relaxed some other structures of this formula and put them higher, and DFT didn't calculate them, so one may still be lower."]}, "run_times": {"this_property": ["The learned potential PET-OMat, first guess at the structure, which DFT may not use (10 atoms): 15 s on 4 vCPUs (AMD EPYC).", "The learned potential PET-OMat, screening and relaxations of candidate slabs, 3 runs (at most 112 atoms): from 33 s (1 face) to 2.2 min (15 faces) on 16 vCPUs (Intel Xeon), summing to 3.9 min.", "r²SCAN relaxation in a fixed cell, 5 runs (cell with vacuum): from 37 s (30 atoms, 24 k-points, 4 steps) to 1.8 min (40 atoms, 24 k-points, 4 steps) on 16 vCPUs (AMD EPYC), summing to 6.0 min.", "r²SCAN single point, 10 runs: from 20 s (10 atoms, 648 k-points) to 2.4 min (40 atoms, 54 k-points, cell with vacuum) on 16 vCPUs (AMD EPYC), summing to 12 min.", "Together these used 5.8 vCPU-hours.", "These runs were for 5 cuts of its faces together."]}}